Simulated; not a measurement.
{"formula": "SrAlB3O6F2", "space_group": "P2_1/c", "property": "band gap under pressure", "method": {"name": "r²SCAN, from cells of slightly less and more volume with the shape and atoms relaxed, at 0 K", "program": "dft", "known_error": "In our tests of r²SCAN on nine mostly stiff crystals without moments, the gap's dE/d ln V was on average 1.0 eV from the measured one and its dE/dP 7 meV per GPa, though a soft crystal's error per GPa can be many times that."}, "notes": ["The remaining notes are on the crystal's structure and ground state.", "The gap in r²SCAN is typically 20 to 30% too narrow, by our tests."], "values": {"gap_slope_with_pressure_meV_per_GPa": 61.9, "gap_slope_with_log_volume_eV": -3.63, "least_direct_gap_slope_with_log_volume_eV": -3.55, "hydrostatic_bulk_modulus_GPa": 58.6}, "structure": {"cell": {"a": 6.954, "b": 12.497, "c": 7.271, "beta": 110.5}, "sites": [["Sr", "4e", 0.1624, 0.1414, 0.1255], ["Al", "4e", 0.0515, 0.0967, 0.6237], ["B", "4e", 0.2877, 0.7431, 0.0155], ["B", "4e", 0.3605, 0.5675, 0.168], ["B", "4e", 0.4778, 0.0997, 0.8543], ["O", "4e", 0.1046, 0.7171, 0.8855], ["O", "4e", 0.1671, 0.5342, 0.0839], ["O", "4e", 0.2913, 0.1397, 0.8239], ["O", "4e", 0.3423, 0.6505, 0.5372], ["O", "4e", 0.4253, 0.6686, 0.1384], ["O", "4e", 0.4867, 0.0023, 0.2109], ["F", "4e", 0.0306, 0.5358, 0.6887], ["F", "4e", 0.1561, 0.1637, 0.4567]], "relaxed_in": "r²SCAN", "starting_structure": "a calculated one from the Open Quantum Materials Database"}, "ground_state": {"method": "r²SCAN", "program": "dft", "energy_above_hull_meV_per_atom": 1, "band_gap_eV": 6.61, "magnetic_order": "none"}, "notes_on_the_results": {"notes": ["With 2% less and more volume (steps of 0.02 in ln V), and the shape and atoms relaxed, the pressure changes by +1.21 and −1.14 GPa, which is a bulk modulus of 58.6 GPa. Each 1% of volume changes a by 0.64%, b by 0.10% and c by 0.44%, and the angles too.", "The r²SCAN gap changes by +71 meV when squeezed and by −74 meV when stretched, so dE/d ln V is −3.63 eV and dE/dP is 61.9 meV per GPa.", "The least direct gap changes by +70 meV when squeezed and by −72 meV when stretched, so its dE/d ln V is −3.55 eV and its dE/dP is 60.5 meV per GPa."]}, "run_times": {"this_property": ["r²SCAN relaxation in a fixed cell, 9 runs (52 atoms, 90 k-points): from 36 s (3 steps) to 76 s (5 steps) on 16 vCPUs (AMD EPYC), summing to 8.0 min.", "r²SCAN single point with band energies, 3 runs (52 atoms, 18 k-points): from 18 s (bands at 29 k-points) to 41 s (bands at 17 k-points) on 16 vCPUs, summing to 78 s.", "Together these used 2.5 vCPU-hours."]}}